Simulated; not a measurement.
{"formula": "K3TmSc2S6", "space_group": "C2/m", "property": "orbital make-up of the electronic states", "method": {"name": "r²SCAN, with Löwdin's projections of the states", "program": "our DFT code", "known_error": "In our tests on 61 crystals, our DFT code and VASP agreed within 0.05 eV on a centre and 1 point on a share nine times in ten, but another choice of orbitals often changes a share by 10 to 60% of itself, and typically moves a centre by 0.1 eV, or by 0.3 for an early metal's d and 0.7 for a metal's p."}, "notes": ["Our DFT code projects the states on free atoms' orbitals, made orthogonal by Löwdin's method, and our own script averages over energy, so counts and shares are approximate.", "A shell's centre is the mean energy of the middle 80% of its filled states, over all its element's atoms, and its marks are the means around their 10% and 90% points. Its count includes its share of the bonds, so a formally empty shell has one too.", "Energies are from the valence-band top, and states are counted down to −17 eV. A shell may have gaps between its marks, so its centre is a mean and needn't be a level. Weight in a distant band can pull a mark far out, and the centre too.", "The shares of the highest filled and the lowest empty state are means over any states that are degenerate with them. Those within 0.3 eV can differ, since a flatter band nearby can outweigh that state.", "The rest of the states lies in shells that aren't named, such as most elements' outer s, or in no orbital, as between the atoms. Most metals' empty p shells aren't projected on, so their neighbours' counts and shares take in part of that weight.", "The d shells of Tm and Sc are wide enough to take in part of the neighbours' states, so their weight in the filled states can be too high.", "The remaining notes are on the crystal's structure and ground state.", "Tm is calculated as trivalent, with its 4f electrons held in the core, so their moment and levels are left out. Its PAW file is pslibrary's, regenerated with an added f projector that was set by agreement with VASP.", "Tm's empty 4f level may really lie below the conduction band, and narrow the gap.", "The gap in r²SCAN is usually too narrow, unless a real 4f level lies inside it."], "structure": {"cell": {"a": 6.716, "b": 11.634, "c": 7.613, "beta": 107.12}, "sites": [["K", "2a", 0, 0, 0], ["K", "4g", 0, 0.3348, 0], ["Tm", "2d", 0, 0.5, 0.5], ["Sc", "4h", 0, 0.1668, 0.5], ["S", "4i", 0.223, 0, 0.695], ["S", "8j", 0.2362, 0.329, 0.6954]], "relaxed_in": "r²SCAN", "starting_structure": "a calculated one from the Alexandria database"}, "values": {"filled_shells": {"K 3p": {"electrons_per_atom": 6.0, "centre_eV": -13.12, "lower_mark_eV": -13.4, "upper_mark_eV": -12.8}, "Tm 5d": {"electrons_per_atom": 1.8, "centre_eV": null, "lower_mark_eV": null, "upper_mark_eV": -1.3}, "Sc 3d": {"electrons_per_atom": 1.5, "centre_eV": null, "lower_mark_eV": null, "upper_mark_eV": -1.2}, "S 3p": {"electrons_per_atom": 5.0, "centre_eV": -1.73, "lower_mark_eV": -2.9, "upper_mark_eV": -0.6}}, "shares_within_0.3_eV_of_the_valence_band_top_percent": {"S 3p": 96, "Sc 3d": 2, "Tm 5d": 1, "the rest": 2}, "shares_within_0.3_eV_of_the_conduction_band_bottom_percent": {"Sc 3d": 64, "Tm 5d": 15, "S 3p": 7, "the rest": 14}, "shares_of_the_highest_filled_state_percent": {"S 3p": 99, "the rest": 1}, "shares_of_the_lowest_empty_state_percent": {"Sc 3d": 62, "Tm 5d": 17, "S 3p": 6, "the rest": 16}}, "ground_state": {"method": "r²SCAN", "program": "our DFT code", "energy_above_hull_meV_per_atom": 4, "magnetic_order_without_4f_moments": "none"}, "notes_on_the_results": {"notes": ["Part of Tm 5d lies far down, among the s bands, which pull its lower mark down to −11.4 eV, and can pull its centre too, which comes out at −3.42 eV, so neither is given as a value.", "Part of Sc 3d lies far down, among the s bands, which pull its lower mark down to −8.3 eV, and can pull its centre too, which comes out at −2.25 eV, so neither is given as a value.", "The highest energy at which K 3p holds most of the states is −12.93 eV, and the next band begins 0.60 eV above that."]}, "run_times": {"this_property": ["Our DFT code, r²SCAN single point with density of states (12 atoms, 100 k-points, 800-point k-mesh for the density of states): 19 s on 16 vCPUs (AMD EPYC)."]}}